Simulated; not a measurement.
{"formula": "TeSe5", "space_group": "C2", "property": "self-trapping of a carrier as a small polaron", "of": {"carrier": "electron"}, "method": {"name": "r²SCAN+rVV10 supercell at one k-point, searched from several distortions in PBEsol, with the carrier's self-interaction avoided by taking its energy from an orbital of the distorted, neutral cell and its forces from a run with a twentieth of it, and corrected for the cell's size", "program": "VASP 6.6.1, with our DFT code for the permittivities, and pydefect 0.10.1 for the correction", "known_error": "In 34 cases in oxides and halides, of which only three were free holes, it agreed with measurement on whether a carrier traps itself."}, "notes": ["A starting distortion around a single atom was calculated for Te, and for no other element.", "The values leave out spin–orbit coupling.", "The remaining notes are on the crystal's structure and ground state.", "Without spin–orbit coupling, a narrow gap in r²SCAN+rVV10 of a compound of Sb, Te, Hg or Tl can be too wide as well as too narrow."], "values": {"trapping_energy_eV": 0.0}, "structure": {"cell": {"a": 7.542, "b": 4.278, "c": 10.382, "beta": 90.66}, "sites": [["Te", "2a", 0, 0, 0], ["Se", "2b", 0, 0.9516, 0.5], ["Se", "4c", 0.1146, 0.6126, 0.3391], ["Se", "4c", 0.1149, 0.6164, 0.824]], "relaxed_in": "r²SCAN+rVV10", "starting_structure": "a calculated one, made by putting other elements into a structure from the Materials Project or the Crystallography Open Database and relaxing it with the learned potential PET-OMat"}, "ground_state": {"method": "r²SCAN+rVV10", "program": "our DFT code", "energy_above_hull_meV_per_atom": 1, "magnetic_order": "none"}, "notes_on_the_results": {"notes": ["The supercell has 48 atoms, and its images lie 11.4 Å apart. In that cell, at one mean-value k-point, away from Γ, VASP relaxed four starting distortions with PBEsol, and then with r²SCAN+rVV10 the lowest that stayed localised and the likeliest that didn't. In r²SCAN+rVV10, at that k-point, the undistorted cell's lowest empty orbital is 87% on Se and 13% on Te, counting only what lies within spheres about the atoms, which would miss much of it if it is s-like. The electron's level is the energy of the lowest empty orbital of the distorted, neutral cell.", "A localised electron is only metastable, and costs 0.29 eV more than a free one at the conduction-band bottom. So the trapping energy is given as 0. Its level lies 0.12 eV below that edge, and the distortion costs 0.41 eV.", "The carrier is shared by two Se that were already bonded, and hold 27% of its orbital each. Their bond lengthens from 2.41 to 2.84 Å.", "These energies already include pydefect's correction for the cell's small size, mostly for the ions' polarisation beyond it. It lowers the electron's energy by 0.03 eV and deepens its level by 0.05 eV, but those parts depend on the supercell, and only the totals belong to the crystal. The correction uses a high-frequency permittivity of 10.8 to 16.7 by axis, and a static permittivity of 12.1 to 19.0 by axis.", "The remaining notes are on the crystal's structure and ground state.", "The crystal's relaxation began in space group P1 with 6 atoms in the primitive cell, and ended within 0.03 Å of the higher symmetry of space group C2."]}, "run_times": {"this_property": ["Our DFT code, r²SCAN single point, 2 runs (6 atoms): 14 s (60 k-points) and 28 s (252 k-points) on 4 vCPUs (Intel Xeon).", "Our DFT code, r²SCAN single point with band energies, 4 runs (6 atoms, 60 k-points): from 8 s (bands at 15 k-points) to 53 s (bands at 166 k-points) on 4 vCPUs, summing to 93 s.", "Our DFT code, r²SCAN DFPT Γ-point phonons, permittivity and Born charges with their ground state (6 atoms, 168 k-points, 1,014-point k-mesh for the density and further k-points of its own for the field's response): 5.0 min on 16 vCPUs (Intel Xeon).", "pydefect, finite-size charge corrections, 3 runs: 3 to 5 s each on 4 vCPUs (AMD EPYC), summing to 11 s."]}}